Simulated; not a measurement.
{"series": "Splitting the dimer of MMe2(OEt), in the gas", "what_changes": "the central atom, M", "about": "These values are gathered from the members' own records, and the series may have further members that aren't given here. A pair of members is compared in the methods that have both. The methods disagree on it if two put it in opposite orders, each by more than any stated margin, and it's otherwise too close to tell if one is within that margin. Signs are counted likewise. A percentage is null where the mean size is within the margin. Agreement between methods doesn't show that they're right.", "quantities": [{"quantity": "the reaction's enthalpy at 298 K, in kJ/mol", "methods_and_checks": ["Single points, in Gaussian bases, on PBE0-D3(BJ) structures, with shared vibrational and spin–orbit terms. CCSD(T) is in a triple-zeta basis, with MP2's correction to quadruple zeta. A member may never have been made. The check that follows covers only the members that are marked as within it. On 20 measured enthalpies of splitting dimers (halides of Li, Na, K, Al, Ga, In, Sn and Fe, and Al2Me6), ωB97M-V is off by a mean of 5 kJ/mol (3.1%), and passes the marks that were set beforehand."], "members": [{"member": "BMe2(OEt)", "note": "The dimer is bridged by 2 OEt.", "ωB97M-V": 28.2, "PBE0-D3(BJ)": 24.9, "r²SCAN-D4": 20.2, "ωB97M(2)": 26.5, "CCSD(T)": 31.7}, {"member": "AlMe2(OEt)", "note": "The dimer is bridged by 2 OEt.", "ωB97M-V": 249.3, "PBE0-D3(BJ)": 247.9, "r²SCAN-D4": 251.2, "ωB97M(2)": 246.0, "CCSD(T)": 252.8}, {"member": "GaMe2(OEt)", "note": "The dimer is bridged by 2 OEt.", "ωB97M-V": 191.6, "PBE0-D3(BJ)": 183.9, "r²SCAN-D4": 189.6, "ωB97M(2)": 191.9, "CCSD(T)": 197.0}], "agreement": {"margin": 4.0, "all methods": {"on_each_member's_sign": {"agree": 3, "disagree": 0}, "on_each_pair's_order": {"agree": 3, "disagree": 0}}, "PBE0-D3(BJ) against ωB97M-V": {"on_each_member's_sign": {"agree": 3, "disagree": 0}, "on_each_pair's_order": {"agree": 3, "disagree": 0}, "mean_difference": -4.13, "mean_absolute_difference_as_percent_of_the_mean_size": 2.6, "mean_absolute_difference_in_changes_between_members_as_percent_of_their_mean_size": 2.8}, "r²SCAN-D4 against ωB97M-V": {"on_each_member's_sign": {"agree": 3, "disagree": 0}, "on_each_pair's_order": {"agree": 3, "disagree": 0}, "mean_difference": -2.7, "mean_absolute_difference_as_percent_of_the_mean_size": 2.5, "mean_absolute_difference_in_changes_between_members_as_percent_of_their_mean_size": 4.5}, "ωB97M(2) against ωB97M-V": {"on_each_member's_sign": {"agree": 3, "disagree": 0}, "on_each_pair's_order": {"agree": 3, "disagree": 0}, "mean_difference": -1.57, "mean_absolute_difference_as_percent_of_the_mean_size": 1.1, "mean_absolute_difference_in_changes_between_members_as_percent_of_their_mean_size": 1.6}, "CCSD(T) against ωB97M-V": {"on_each_member's_sign": {"agree": 3, "disagree": 0}, "on_each_pair's_order": {"agree": 3, "disagree": 0}, "mean_difference": 4.13, "mean_absolute_difference_as_percent_of_the_mean_size": 2.6, "mean_absolute_difference_in_changes_between_members_as_percent_of_their_mean_size": 0.9}}}]}